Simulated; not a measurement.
{"formula": "Pd2ZnAl", "space_group": "Fm-3m", "property": "relaxed structure and formation energy", "method": {"name": "r²SCAN", "program": "dft", "known_error": "On alloys and other crystals with few anions or none in our tests, it missed measured formation enthalpies by 0.05 eV per atom and volumes by 1.5% on average. Its competing phases and elements may have used any of our builds. Put on one zero, their energies agreed within 0.13 meV per atom in nine of ten, but about one magnetic run in fifty ended in another state."}, "notes": ["A learned potential took the relaxation's first steps, and DFT finished it. No distortion of lower symmetry was looked for, except any that an order of spins or orbitals brings, so the crystal may be unstable against one.", "The hull is built from a list of measured and predicted phases of these elements, in the same method. Most of those were relaxed by a learned potential and then loosely by DFT, which in a few left the potential's cell as it was.", "In our tests the cohesive energies of 22 transition metals missed by 0.4 eV per atom on average, and a compound carries its elements' errors in proportion.", "The states at the Fermi level are averaged over about 0.1 eV.", "The formation energy is relative to fcc Pd (ferromagnetic in r²SCAN, unlike the real metal; the moments lower that metal by about 10 meV per Pd atom), hcp Zn and fcc Al."], "caution": "Some of these results are doubtful; see the notes after them.", "structure": {"cell": {"a": 6.079}, "sites": [["Pd", "8c", 0.25, 0.25, 0.25], ["Zn", "4a", 0, 0, 0], ["Al", "4b", 0.5, 0.5, 0.5]], "relaxed_in": "r²SCAN", "before_relaxation": {"source": "a calculated one from the Alexandria database", "space_group": "Fm-3m", "cell": {"a": 6.134}, "sites": [["Pd", "8c", 0.25, 0.25, 0.25], ["Zn", "4a", 0, 0, 0], ["Al", "4b", 0.5, 0.5, 0.5]]}}, "values": {"formation_energy_eV_per_atom": -0.749, "energy_above_hull_meV_per_atom": 12, "cohesive_energy_eV_per_atom": 4.06, "band_gap_eV": 0.0, "states_at_fermi_level_per_eV_per_atom": 0.34, "unenhanced_sommerfeld_coefficient_mJ_per_K2_per_mol_of_atoms": 0.8, "density_g_per_cm3": 9.02, "volume_Å3_per_atom": 14.04, "magnetic_order": "none", "dimensions_of_bonding": 3, "is_polar": false, "nearest_neighbours_Å": {"Pd–Al": 2.63, "Pd–Zn": 2.63}, "neighbours": {"Pd": "4 Zn at 2.63 Å, 4 Al at 2.63 Å and 6 Pd at 3.04 Å", "Zn": "8 Pd at 2.63 Å and 6 Al at 3.04 Å", "Al": "8 Pd at 2.63 Å and 6 Zn at 3.04 Å"}, "lowest_mixture_of_other_formulas": [{"formula": "PdAl", "space_group": "P2_13", "share_of_atoms": 0.5, "formation_energy_eV_per_atom": -0.926, "structure_is_from": "the Materials Project"}, {"formula": "PdZn", "space_group": "P4/mmm", "share_of_atoms": 0.5, "formation_energy_eV_per_atom": -0.596, "structure_is_from": "the Materials Project"}], "energy_above_that_mixture_meV_per_atom": 12}, "notes_on_the_results": {"notes": ["Another structure of this formula, one from Alexandria in space group P4/mmm, lies 4 meV per atom below the crystal, which counts as a tie, and has nearly the same volume.", "The relaxed crystal is itself among the listed phases, one built by analogy with a form of MgPd₂Al.", "No lower state came from starting with parallel spins."]}, "run_times": {"relaxation_and_ground_state": ["The learned potential PET-MAD, first guess at the structure, which DFT may not use (4 atoms): 11 s on 4 vCPUs (AMD EPYC).", "r²SCAN single point, 4 runs (4 atoms): from 5 s (8×8×8 k-mesh, light settings) to 6 s (8×8×8 k-mesh, spin-polarised, light settings) on 4 vCPUs (AMD EPYC), summing to 22 s.", "r²SCAN relaxation, 2 runs (4 atoms): 7 s (9×9×9 k-mesh, 5 steps) and 15 s (16×16×16 k-mesh, 4 steps) on 4 vCPUs (AMD EPYC).", "r²SCAN single point with band energies (4 atoms, 9×9×9 k-mesh, bands at 132 k-points): 6 s on 4 vCPUs (AMD EPYC).", "Together these used 4.1 vCPU-minutes."]}}